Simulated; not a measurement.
{"formula": "Sr2GaSnAs", "space_group": "P2_1/m", "property": "optical response and colour of a metal", "method": {"name": "r²SCAN+rVV10", "program": "dft", "known_error": "In our tests on 21 metals, its reflectance near 633 nm missed the measured one by 4 percentage points in the median, but by 19 to 28 in copper, TiN and AuAl₂, and in an earlier test by 38 in VN."}, "notes": ["The spectrum is that of independent particles, without local fields or spin–orbit coupling. The free electrons' damping isn't calculated, but taken as 0.1 eV. The transitions between bands are smeared by 0.1 eV, and their lifetimes, which would smooth peaks and dips, are left out.", "A reflectance is a flat surface's at normal incidence, and the colour is that of its mirror reflection in daylight. They and ε are means over polarisations. The film is free-standing and has that mean ε, and the sunlight is AM1.5G. The sphere is far smaller than the wavelength, and a value for a range is a mean over photon energy."], "caution": "The crystal's structure or ground state is in some doubt; see the notes after the results.", "structure": {"cell": {"a": 7.629, "b": 4.475, "c": 9.542, "beta": 106.93}, "sites": [["Sr", "2e", 0.1902, 0.25, 0.4003], ["Sr", "2e", 0.2382, 0.25, 0.9747], ["Ga", "2e", 0.51, 0.25, 0.7346], ["Sn", "2e", 0.6895, 0.25, 0.3], ["As", "2e", 0.8339, 0.25, 0.824]], "relaxed_in": "r²SCAN+rVV10", "starting_structure": "a calculated one from the Open Quantum Materials Database"}, "values": {"unscreened_plasma_energy_of_free_electrons_eV": null, "polarisation_of_plasmon_and_onset": "none, as they are those of the mean ε", "lowest_plasmon_eV": null, "interband_onset_eV": 0.67, "reflectance_percent": {"450 nm": 39, "550 nm": 38, "633 nm": 39, "650 nm": 40}, "permittivity_at_633_nm": {"ε1": 7.2, "ε2": 9.9}, "interband_ε2": {"0.5 eV": 0.03, "0.75 eV": 3.7, "1 eV": 12, "1.25 eV": 15, "1.5 eV": 13, "2 eV": 9.7, "3 eV": 9.3, "5 eV": 7.0}, "colour_CIELAB": {"L*": 68, "a*": -1, "b*": 0, "C*": 1}, "sunlight_absorbed_by_an_opaque_piece_percent": 60, "daylight_through_a_10_nm_film_percent": 37, "width_of_hyperbolic_range_eV": 0.0, "absorption_of_a_small_sphere_in_water_um2_per_um3": {"400 to 700 nm": 14, "700 to 1350 nm": 3.8}, "mean_interband_ε2_from_800_to_2500_nm": 9.3}, "ground_state": {"method": "r²SCAN+rVV10", "program": "dft", "energy_above_hull_meV_per_atom": 49, "magnetic_order": "none"}, "notes_on_the_results": {"notes": ["In this method it is a semimetal, whose few free carriers depend on how the Fermi level is smeared. Their plasma energy comes out about 0.6 eV (0.8 along b, 0.4 at 46° from a and 0.3 at 29° from c), which is too rough to count as a value, and the plasmon gets none either.", "Up to 8 eV, the mean ε₂ of the transitions between bands has local peaks of 15 at 1.3 eV and 12 at 2.5 eV. It first reaches 1 at 0.67 eV.", "At 633 nm, by axis, ε is 0.36 + 12i along b, 9.8 + 8.5i at 35° from c and 12 + 8.8i at 51° from a. Depending on the polarisation, the reflectance runs from 32 to 45%, a contrast of 13 points.", "The absorption of a small sphere of it in water has no strong, clear peak between 0.5 and 5 eV, but rises to 61 μm² per μm³ by 5 eV. The sphere's plasmon needs ε₁ near −3.5 and a small ε₂.", "From 3.12 eV to 5.98 eV, ε₁ is negative for one polarisation and positive for another, and that is the widest of several such stretches. But to count as hyperbolic it has to be larger in size than ε₂ in both, and no such range is 0.05 eV wide. Within that stretch it comes nearest at 4.80 eV, where ε is −4.9 + 11i perpendicular to the bc plane and 3.2 + 7.2i along c.", "The remaining notes are on the crystal's structure and ground state.", "The ground state's bands, in r²SCAN+rVV10, touch or overlap only slightly, and that functional can close a real gap."]}, "run_times": {"this_property": ["r²SCAN+rVV10 single point with independent-particle optics (10 atoms, 200 k-points, 100-point k-mesh for the optics, 166 bands, k·p interpolation between the k-points): 44 s on 16 vCPUs (AMD EPYC)."]}}